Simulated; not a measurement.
{"formula": "CeGdGa2I2", "space_group": "P3m1", "property": "orbital make-up of the electronic states", "method": {"name": "r²SCAN+rVV10, with Löwdin's projections of the states", "program": "our DFT code", "known_error": "In our tests on 61 crystals, our DFT code and VASP agreed within 0.05 eV on a centre and 1 point on a share nine times in ten, but another choice of orbitals often changes a share by 10 to 60% of itself, and typically moves a centre by 0.1 eV, or by 0.3 for an early metal's d and 0.7 for a metal's p."}, "notes": ["Our DFT code projects the states on free atoms' orbitals, made orthogonal by Löwdin's method, and our own script averages over energy, so counts and shares are approximate.", "A shell's centre is the mean energy of the middle 80% of its filled states, over all its element's atoms, and its marks are the means around their 10% and 90% points. Its count includes its share of the bonds, so a formally empty shell has one too.", "r²SCAN puts Gd's filled 4f states about 3 eV too high, and its empty ones too low.", "Energies are from the Fermi level, and states are counted down to −12 eV, or −17 for Ce 5d, Gd 5d, Ga 4s, Ga 4p and I 5p. A shell may have gaps between its marks, so its centre is a mean and needn't be a level. Weight in a distant band can pull a mark far out, and the centre too.", "Densities of states are of both spins, and are converged to about 5%, except beside narrow peaks and in dips. Those at the Fermi level are averaged over about 0.1 eV, so beside a steep edge they take in its tail.", "The rest of the states lies in shells that aren't named, such as most elements' outer s, or in no orbital, as between the atoms. Most metals' empty p shells aren't projected on, so their neighbours' counts and shares take in part of that weight.", "The d shells of Ce and Gd are wide enough to take in part of the neighbours' states, so their weight in the filled states and at the Fermi level can be too high.", "The remaining notes are on the crystal's structure and ground state.", "r²SCAN leaves the 4f electron of trivalent Ce at the Fermi level, which can make an insulator a metal. A partly filled 4f shell has several states in r²SCAN, and a calculation can end in one that is up to 0.1 eV per atom above the lowest.", "Without a U, r²SCAN+rVV10 can turn an insulating oxide or halide with moments into a metal.", "r²SCAN+rVV10 can give a metal moments that are too large, or that the real one lacks, and can choose the wrong order."], "structure": {"cell": {"a": 4.239, "c": 11.654}, "sites": [["Ce", "1a", 0, 0, 0], ["Gd", "1a", 0, 0, 0.3547], ["Ga", "1b", "1/3", "2/3", 0.1543], ["Ga", "1c", "2/3", "1/3", 0.2083], ["I", "1b", "1/3", "2/3", 0.5261], ["I", "1c", "2/3", "1/3", 0.8181]], "relaxed_in": "r²SCAN+rVV10", "starting_structure": "a calculated one from the Open Quantum Materials Database"}, "values": {"filled_shells": {"Ce 5d": {"electrons_per_atom": 2.0, "centre_eV": null, "lower_mark_eV": null, "upper_mark_eV": -0.4}, "Ce 4f": {"electrons_per_atom": 1.2, "centre_eV": -0.34, "lower_mark_eV": -1.5, "upper_mark_eV": -0.2}, "Gd 5d": {"electrons_per_atom": 2.0, "centre_eV": null, "lower_mark_eV": null, "upper_mark_eV": -0.4}, "Gd 4f": {"electrons_per_atom": 7.0, "centre_eV": -5.8, "lower_mark_eV": -5.8, "upper_mark_eV": -5.8}, "Ga 4s": {"electrons_per_atom": 1.0, "centre_eV": -6.63, "lower_mark_eV": -8.8, "upper_mark_eV": -3.1}, "Ga 4p": {"electrons_per_atom": 2.3, "centre_eV": -2.45, "lower_mark_eV": null, "upper_mark_eV": -0.8}, "I 5p": {"electrons_per_atom": 5.2, "centre_eV": -3.77, "lower_mark_eV": -4.7, "upper_mark_eV": -2.9}}, "states_at_the_fermi_level_per_eV_per_atom": 0.073, "mean_states_per_eV_per_atom_in_ranges_from_the_fermi_level": {"−1.5 to 0 eV": 0.52, "−0.3 to 0 eV": 0.59, "0 to 0.3 eV": 0.1, "0 to 1.5 eV": 1.57}, "shares_at_the_fermi_level_percent": {"Gd 5d": 34, "Ce 5d": 29, "Ga 4p": 14, "Ce 4f": 12, "I 5p": 5, "Gd 4f": 1, "Ga 4s": 1, "the rest": 3}, "states_at_the_fermi_level_per_eV_per_atom_of_its_element": {"Ce 5d": 0.13, "Ce 4f": 0.053, "Gd 5d": 0.15, "Gd 4f": 0.006, "Ga 4s": 0.001, "Ga 4p": 0.031, "I 5p": 0.012}}, "ground_state": {"method": "r²SCAN+rVV10", "program": "our DFT code", "energy_above_hull_meV_per_atom": 1, "magnetic_order": "antiferromagnetic"}, "notes_on_the_results": {"notes": ["Part of Ce 5d lies far down, among the s bands, which pull its lower mark down to −7.9 eV, and can pull its centre too, which comes out at −2.59 eV, so neither is given as a value.", "Part of Gd 5d lies far down, among the s bands, which pull its lower mark down to −8.2 eV, and can pull its centre too, which comes out at −2.70 eV, so neither is given as a value.", "Part of Ga 4p lies far down, among the s bands, which pull its lower mark down to −6.8 eV, so that isn't given as a value.", "Within 1.5 eV of the Fermi level the density of states, per eV and atom and averaged over about 0.1 eV, is highest (6.02) at +1.35 eV. Within 1.5 eV of the Fermi level it is lowest (0.056) at +0.05 eV.", "These states are calculated without spin–orbit coupling, which would split Ce 4f, Gd 4f and I 5p.", "The remaining notes are on the crystal's structure and ground state.", "Spin–orbit coupling takes the ground state's density of states at the Fermi level from 0.07 to 0.00 per eV per atom."]}, "run_times": {"this_property": ["Our DFT code, r²SCAN+rVV10 single point with density of states (12 atoms, 84 k-points, 864-point k-mesh for the density of states, spin-polarised): 7.0 min on 16 vCPUs (Intel Xeon)."]}}